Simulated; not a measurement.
{"formula": "Cu2CdSiTeSe3", "space_group": "Cm", "property": "quasiparticle band gap", "method": {"name": "G₀W₀ from r²SCAN with the DFT code's correction for the incomplete basis, without phonons or spin–orbit coupling, but for the values that name the coupling", "program": "The DFT code, with the basis correction from", "known_error": "In our tests on 40 compounds of Cu, G₀W₀ from r²SCAN with the basis correction and the self-energy's diagonal alone missed 26 measured band gaps by 0.3 eV on average (by 14% in the median) and by 0.8 at worst, and was too wide in 6 and too narrow in 20. It lay from 0.19 eV below to 0.78 eV above the 14 measured optical gaps, which excitons can lower, and differed from them by 7% in the median. Spin–orbit coupling was included in those tests."}, "notes": ["For the gap with spin–orbit coupling, each band edge is moved as the coupling moves it in r²SCAN."], "values": {"band_gap_eV": 1.4, "gap_type": "direct", "valence_top_at": "Γ", "conduction_bottom_at": "Γ", "least_direct_gap_eV": 1.4, "numerical_error_eV": 0.26, "quasiparticle_weight_at_valence_top": 0.71, "quasiparticle_weight_at_conduction_bottom": 0.77, "gap_between_the_same_states_in_r²SCAN_eV": 0.72, "gap_between_the_same_states_with_bare_exchange_eV": 8.4, "band_gap_with_spin_orbit_eV": 1.33, "least_direct_gap_with_spin_orbit_eV": 1.33}, "structure": {"cell": {"a": 8.287, "b": 8.237, "c": 6.878, "beta": 126.03}, "sites": [["Cu", "4b", 0, 0.2373, 0], ["Cd", "2a", 0.4943, 0, 0.4776], ["Si", "2a", 0.9767, 0, 0.4798], ["Te", "2a", 0.3524, 0, 0.7599], ["Se", "2a", 0.8913, 0, 0.7448], ["Se", "4b", 0.3576, 0.2779, 0.2237]], "relaxed_in": "r²SCAN", "starting_structure": "a calculated one from the Open Quantum Materials Database"}, "ground_state": {"method": "r²SCAN", "program": "dft", "energy_above_hull_meV_per_atom": 21, "band_gap_eV": 0.69, "band_gap_with_spin_orbit_eV": 0.63, "magnetic_order": "none"}, "notes_on_the_results": {"notes": ["On 64 k-points, with the screening and the empty bands cut off at 100 eV, G₀W₀'s gap is an unconverged 1.02 eV between the final edge states. Extrapolating the mesh, from 32 and 64 points, changes that by +0.06 eV. The DFT code's own correction for the incomplete basis, taken from two further runs on that finer mesh, one without it and one with it and with the program's own choice of bands and screening cutoff, changes it by +0.33 eV. The numerical error is about ±0.26 eV, mostly from the basis. The basis's share of that error isn't measured for this crystal, but is taken as 40% of the correction, and at least 0.25 eV.", "The compact d levels of Cu converge very slowly with the basis in GW, so where they form a band edge, the gap rests on the DFT code's correction for that basis, and may be off by a few tenths of an eV.", "As is usual, this G₀W₀ takes only the self-energy's diagonal, and linearises the quasiparticle equation. The weights Z are from the runs without the basis correction.", "The DFT code gives the quasiparticle levels and their correction for the basis, and our own scripts extrapolate them in k-points and interpolate them onto a denser mesh of k-points."]}, "run_times": {"this_property": ["G₀W₀@r²SCAN quasiparticle energies with their ground state, 2 runs (8 atoms, 494 bands, 100 eV screening cutoff): 23 s (32 k-points) and 42 s (4×4×4 k-mesh) on 16 vCPUs (AMD EPYC).", "r²SCAN single point with band energies (8 atoms, 128 k-points, bands at 22 k-points): 28 s on 4 vCPUs (AMD EPYC).", "G₀W₀@r²SCAN quasiparticle energies without the basis correction, with their ground state (8 atoms, 4×4×4 k-mesh, 494 bands, 100 eV screening cutoff): 10 min on 4 vCPUs (Intel Xeon).", "G₀W₀@r²SCAN quasiparticle energies with the basis correction, with their ground state (8 atoms, 4×4×4 k-mesh, 322 bands, 100 eV screening cutoff): 8.1 min on 4 vCPUs (Intel Xeon).", "r²SCAN+SOC single point with band energies (8 atoms, 75 k-points, with a search for the band edges over many further k-points): 24 s on 16 vCPUs (AMD EPYC).", "Together these used 1.7 vCPU-hours."]}}